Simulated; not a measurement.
{"formula": "CdZn3O4", "space_group": "Pmn2_1", "property": "point defect", "of": {"defect": "Li on Cd's site"}, "method": {"name": "DD-RSH-CAM supercell at one k-point, with the atoms held where r²SCAN left them after a search in PBEsol, and corrected for its size", "program": "VASP 6.6.1, with our DFT code for the band gap and the permittivities, and pydefect 0.10.1 for the correction", "known_error": "Four deep acceptors' levels were 0.4 to 1.2 eV deeper than measured."}, "notes": ["Charges from +1 to −1 were calculated, in a supercell of 64 atoms whose images lie 10.3 Å apart. There, at one mean-value k-point, away from Γ, VASP relaxed nine defect structures with PBEsol, and then, with r²SCAN, the best at each charge that the defect held. A relaxation stops, often at its first step in the second functional, once it is predicted to gain under 4 meV more in the first or 8 meV in the second, and that gain is counted. One that runs out of steps may have up to 50 meV left. The size correction (after Kumagai and Oba) uses a static permittivity of 9.7 to 10.6 by axis.", "Only the nearest neighbours are listed, so longer bonds may be left out.", "In our tests on nine oxides of Zn, Cd or main-group metals, DD-RSH-CAM's gap was always wider than the measured one, by 0.7 eV on average. So this gap may be too wide, and levels may lie nearer one edge or both than is given.", "The remaining notes are on the crystal's structure and ground state.", "The gap of an oxide of Zn, Cd, In or tetravalent Sn in r²SCAN is often half the real one."], "caution": "Some of these results are doubtful; see the notes after them.", "structure": {"cell": {"a": 6.657, "b": 5.757, "c": 5.338}, "sites": [["Cd", "2a", 0, 0.1637, 0], ["Zn", "2a", 0, 0.8226, 0.4986], ["Zn", "4b", 0.2486, 0.3361, 0.5005], ["O", "2a", 0, 0.1585, 0.583], ["O", "2a", 0, 0.8025, 0.129], ["O", "4b", 0.2325, 0.6545, 0.6319]], "relaxed_in": "r²SCAN", "starting_structure": "a calculated one from the Alexandria database"}, "values": {"host_band_gap_eV": 3.11, "stable_charges": [0, -1], "further_charges_may_be_stable": true, "transition_levels": [{"charges": "0/-1", "above_valence_band_eV": 1.15, "below_conduction_band_eV": 1.96}]}, "ground_state": {"method": "r²SCAN", "program": "our DFT code", "energy_above_hull_meV_per_atom": 25, "magnetic_order": "none"}, "notes_on_the_results": {"notes": ["VASP then ran DD-RSH-CAM on three of the defect's structures and on the perfect cell, with the atoms held. Those are the states that were stable in r²SCAN or might become so, and the hybrid hasn't tested any other charge. The valence-band top is the perfect cell's highest level, moved by r²SCAN's step from its k-point to the true top, and the gap of 3.1 eV is DD-RSH-CAM's by our DFT code. DD-RSH-CAM's share of exact exchange falls from 100% at short range to 20% at long range, which is the inverse of the crystal's electronic permittivity, and is half way between at 0.4 Å.", "As the Fermi level rises through the gap, the defect's charge goes from 0 to −1. (0/−1) lies 1.15 eV above the valence-band top and 1.96 eV below the conduction-band bottom. No positive state was found to be stable in the gap (but no starting structure put a second hole into the first one's distortion).", "Counting from the valence-band top, the study from r²SCAN's energies, in HSE06's gap of 2.0 eV, has (0/−1) at 0.36 eV. That puts (0/−1) 1.63 eV below HSE06's conduction-band bottom. That study's energy at a charge of 0 isn't plain r²SCAN's, whose self-interaction tends to spread a carrier. The trapped hole's energy is taken from its orbital, as calculated in the same structure without that carrier.", "At a charge of −1, it has 4 O at 2.01 to 2.11 Å, where Cd had 4 O at 2.18 to 2.23 Å. At a charge of 0, with one unpaired electron and 80% of the atoms' spin on one O, it has 3 O at 1.97 to 2.03 Å, where Cd had 4 O at 2.18 to 2.23 Å (of which 1 O is now 2.41 Å away).", "At a charge of +1, DD-RSH-CAM leaves a force of 1.5 eV/Å, net of any in the perfect cell, on an atom of a localised state that misses being stable by 0.12 eV, so that state might gain up to some tenths of an eV by relaxing. With self-interaction taken out, the study in r²SCAN traps a hole 0.36 eV from the valence-band top, at a charge of 0. Methods can differ by half an eV or more on such a carrier, even on one structure.", "The remaining notes are on the crystal's structure and ground state.", "Learned potentials relaxed some other structures of this formula and put them higher, and DFT didn't calculate them, so one may still be lower."]}, "run_times": {"this_property": ["Our DFT code, r²SCAN DFPT permittivity and Born charges with their ground state (16 atoms, 200 k-points, 990-point k-mesh for the density and further k-points of its own for the field's response): 5.7 min on 16 vCPUs (AMD EPYC).", "Our DFT code, RPA@r²SCAN dielectric matrix at one q-point with its ground state (16 atoms, 2 k-points, 854 empty bands, 150 eV screening cutoff): 17 s on 16 vCPUs (Intel Xeon).", "Our DFT code, DD-RSH-CAM single point (16 atoms, 90 k-points): 2.2 min on 16 vCPUs (Intel Xeon).", "Our DFT code, r²SCAN single point (16 atoms, 48 k-points): 13 s on 4 vCPUs (Intel Xeon).", "Our DFT code, HSE06 single point (16 atoms, 90 k-points): 2.0 min on 16 vCPUs (Intel Xeon).", "Our DFT code, r²SCAN single point with band energies (16 atoms, 108 k-points, bands at 4 k-points): 26 s on 4 vCPUs (Intel Xeon).", "Our DFT code, r²SCAN DFPT Γ-point phonons, permittivity and Born charges with their ground state (16 atoms, 200 k-points, 990-point k-mesh for the density and further k-points of its own for the field's response): 4.9 min on 16 vCPUs (AMD EPYC).", "pydefect, finite-size charge corrections, 16 runs: 1 to 3 s each on 4 vCPUs (AMD EPYC), summing to 34 s.", "Its runs, timed or not, include those on the perfect crystal, and the semilocal search for the defect's structures."]}}